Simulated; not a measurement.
{"material": "MoSeS on WSeS", "family": "stacked monolayers of transition-metal dichalcogenides", "design": {"first": "WSeS", "second": "MoSeS"}, "what": "The band offsets of one monolayer on another. The barrier for an electron is the second sheet's conduction edge less the first's, and for a hole the first's valence edge less the second's. Where a sheet's two faces are of different elements, the one named last faces the other sheet. A polar sheet's free structure may be given either way up. No sheet's stability was tested. Structures are Cartesian, in Å.", "method": "Each free sheet is relaxed in r²SCAN+rVV10 within its structure type, after a rough relaxation in PBEsol. Its band edges against the vacuum are HSE06's, with r²SCAN's shift by spin–orbit coupling. A slightly strained common cell, relaxed in r²SCAN+rVV10, adds the dipole that joining makes. It stands for a twisted or incommensurate stack, on which the spacing and binding depend. The sheets' mixing of states and screening of each other are left out, as are excitons, and an alloy is one ordered cell. All is in VASP, without spin polarisation.", "check_against_measurements": {"summary": "Five measured barriers for electrons, all between dichalcogenides of Mo, W or Pt, were missed by 0.07 eV on average, and the difference between two that share a sheet by 0.13 eV, against 0.29 for predicting no change. Three are differences of excitons' energies that neglect their binding, so are probably too small (Baranowski 2017, Catanzaro 2023, Zhao 2024), one is converted from a valence offset (Li 2021, with Goryca 2019's gaps), and the only one from tunnelling spectra was missed by 0.26 eV (Zhang 2025). No polar sheet, no sheet of Zr, Hf or Pd, and no gap or binding energy was checked.", "properties": {"barrier for electrons": {"bar": "missed, with only five measured junctions and four independent changes, where it asks for six of each (their error in a change was 0.13 eV, against 0.29 for predicting none)", "least_change_taken_as_resolved": "0.3 eV"}}, "failed": {"barrier for holes": "an error in a change of 1.12 eV, against a bar of 0.35 and 1.07 for predicting no change, mostly through three doubtful measurements among nine"}}, "first": {"name": "WSeS", "formula": "WSeS", "structure_type": "trigonal prisms, like MoS₂", "edges_against_the_facing_vacuum_eV": {"r2SCAN": {"valence": -5.966, "conduction": -4.127}, "HSE06": {"valence": -6.168, "conduction": -3.981}, "HSE06_with_spin_orbit_shift": {"valence": -5.938, "conduction": -4.034}}, "edges_in_this_cell's_zone": ["K", "K"], "gap_eV": 1.904, "least_direct_gap_eV": 1.904, "vacuum_rise_from_far_to_facing_side_eV": 0.709, "before_relaxing": {"symbols": ["S", "W", "Se"], "cell": [[3.1702, 0.0, 0.0], [-1.5851, 2.745474, 0.0], [0.0, 0.0, 17.387262]], "positions": [[0.0, 1.830316, 7.0], [0.0, 0.0, 8.583144], [0.0, 1.830316, 10.387262]]}, "relaxed": {"symbols": ["S", "W", "Se"], "cell": [[3.237731, 0.0, 0.0], [-1.618866, 2.803957, 0.0], [0.0, 0.0, 17.230382]], "positions": [[-0.0, 1.869305, 7.0], [-0.0, 0.0, 8.529773], [-0.0, 1.869305, 10.230382]]}}, "second": {"name": "MoSeS", "formula": "MoSeS", "structure_type": "trigonal prisms, like MoS₂", "edges_against_the_facing_vacuum_eV": {"r2SCAN": {"valence": -6.197, "conduction": -4.538}, "HSE06": {"valence": -6.444, "conduction": -4.41}, "HSE06_with_spin_orbit_shift": {"valence": -6.354, "conduction": -4.416}}, "edges_in_this_cell's_zone": ["K", "K"], "gap_eV": 1.938, "least_direct_gap_eV": 1.938, "vacuum_rise_from_far_to_facing_side_eV": 0.748, "before_relaxing": {"symbols": ["S", "Mo", "Se"], "cell": [[3.1571, 0.0, 0.0], [-1.57855, 2.734129, 0.0], [0.0, 0.0, 17.374148]], "positions": [[-0.0, 1.822753, 7.0], [0.0, 0.0, 8.576602], [-0.0, 1.822753, 10.374148]]}, "relaxed": {"symbols": ["S", "Mo", "Se"], "cell": [[3.239897, 0.0, 0.0], [-1.619949, 2.805833, 0.0], [0.0, 0.0, 17.215508]], "positions": [[-0.0, 1.870555, 7.0], [-0.0, 0.0, 8.522285], [-0.0, 1.870555, 10.215508]]}}, "alignment": "type II, with electrons in MoSeS and holes in WSeS, 1.57 eV apart", "barriers_from_first_into_second_eV": {"electron": -0.332, "hole": 0.367}, "stack": {"principal_strains": [[0.0003, 0.0003], [-0.0003, -0.0003]], "spacing_A": 3.376, "rigid_binding_meV_per_A2": 17.54, "rise_of_second_sheet_by_the_dipole_eV": 0.049, "before_relaxing": {"symbols": ["S", "W", "Se", "S", "W", "Se", "S", "W", "Se", "S", "W", "Se", "S", "W", "Se", "S", "W", "Se", "S", "W", "Se", "S", "Mo", "Se", "S", "Mo", "Se", "S", "Mo", "Se", "S", "Mo", "Se", "S", "Mo", "Se", "S", "Mo", "Se", "S", "Mo", "Se"], "cell": [[8.569096, 0.0, 0.0], [-4.284548, 7.421056, 0.0], [0.0, 0.0, 23.84789]], "positions": [[3.672469, 0.706767, 10.230382], [5.508705, 1.060151, 8.700609], [3.672469, 0.706767, 7.0], [3.060391, 3.88722, 10.230382], [4.896626, 4.240603, 8.700609], [3.060391, 3.88722, 7.0], [0.612078, 1.766918, 10.230382], [2.448313, 2.120302, 8.700609], [0.612078, 1.766918, 7.0], [2.448313, 7.067673, 10.230382], [0.0, 0.0, 8.700609], [2.448313, 7.067673, 7.0], [-0.0, 4.947371, 10.230382], [1.836235, 5.300754, 8.700609], [-0.0, 4.947371, 7.0], [6.120782, 2.827069, 10.230382], [-0.612078, 3.180453, 8.700609], [6.120782, 2.827069, 7.0], [-3.060392, 6.007522, 10.230382], [-1.224156, 6.360905, 8.700609], [-3.060392, 6.007522, 7.0], [5.206626, 0.876768, 13.632382], [6.430783, 2.290302, 15.154667], [5.206626, 0.876768, 16.84789], [2.758313, 2.997069, 13.632382], [3.98247, 4.410603, 15.154667], [2.758313, 2.997069, 16.84789], [-2.138313, 7.237673, 13.632382], [3.370391, 1.230151, 15.154667], [-2.138313, 7.237673, 16.84789], [0.31, 5.117371, 13.632382], [1.534157, 6.530905, 15.154667], [0.31, 5.117371, 16.84789], [-0.302078, 1.936919, 13.632382], [0.922078, 3.350453, 15.154667], [-0.302078, 1.936919, 16.84789], [3.370392, 6.177522, 13.632382], [0.31, 0.17, 15.154667], [3.370392, 6.177522, 16.84789], [5.818705, 4.05722, 13.632382], [-1.526235, 5.470754, 15.154667], [5.818705, 4.05722, 16.84789]]}, "relaxed": {"symbols": ["S", "W", "Se", "S", "W", "Se", "S", "W", "Se", "S", "W", "Se", "S", "W", "Se", "S", "W", "Se", "S", "W", "Se", "S", "Mo", "Se", "S", "Mo", "Se", "S", "Mo", "Se", "S", "Mo", "Se", "S", "Mo", "Se", "S", "Mo", "Se", "S", "Mo", "Se"], "cell": [[8.569096, 0.0, 0.0], [-4.284548, 7.421056, 0.0], [0.0, 0.0, 23.824369]], "positions": [[3.672555, 0.708619, 10.233785], [5.508381, 1.059996, 8.700722], [3.672334, 0.706853, 7.000843], [3.062498, 3.889544, 10.229721], [4.897189, 4.240573, 8.701396], [3.060472, 3.887217, 7.000566], [0.615935, 1.765965, 10.229807], [2.449016, 2.120686, 8.700927], [0.611918, 1.766548, 7.000726], [2.446599, 7.070265, 10.232423], [-3.4e-05, -0.000321, 8.702891], [2.448756, 7.06753, 7.000943], [-0.001971, 4.946227, 10.225215], [1.836438, 5.301354, 8.700946], [3.8e-05, 4.947329, 7.0], [6.12012, 2.823667, 10.2326], [-0.612138, 3.179239, 8.700697], [6.1208, 2.82709, 7.000748], [-3.061771, 6.006573, 10.233787], [-1.22507, 6.361474, 8.701384], [-3.060609, 6.007835, 7.001092], [5.207353, 0.878232, 13.604026], [6.430216, 2.29089, 15.130709], [5.206705, 0.876643, 16.823744], [2.757482, 2.992303, 13.608405], [3.982113, 4.410214, 15.129963], [2.758236, 2.996878, 16.824176], [-2.136716, 7.238648, 13.604812], [3.370756, 1.229401, 15.130525], [-2.138393, 7.237609, 16.823763], [0.311262, 5.118111, 13.613834], [1.535059, 6.531493, 15.130405], [0.309739, 5.117432, 16.824369], [-0.305958, 1.939243, 13.608432], [0.921912, 3.349956, 15.130914], [-0.302075, 1.936999, 16.824026], [3.371781, 6.175375, 13.605665], [0.310149, 0.169999, 15.129074], [3.370603, 6.177535, 16.824098], [5.818412, 4.058415, 13.606272], [-1.526606, 5.471178, 15.130246], [5.818377, 4.057683, 16.824018]]}}, "run_times": ["r²SCAN+rVV10 relaxation of a free sheet in VASP, on 10×10 k-points, 2 runs (3 atoms): 259 to 328 s each on 16 vCPUs (AMD EPYC, Intel Xeon).", "r²SCAN and HSE06 bands of a free sheet in VASP, on 18×18 k-points, 2 runs (3 atoms): 279 to 591 s each on 16 vCPUs (AMD EPYC, Intel Xeon).", "r²SCAN bands of a free sheet with spin–orbit coupling in VASP, on 36×36 k-points, 2 runs (3 atoms): 435 to 524 s each on 16 vCPUs (AMD EPYC, Intel Xeon).", "r²SCAN+rVV10 search for the stack's spacing in VASP, on 3×3 k-points (42 atoms): 754 s on 16 vCPUs (AMD EPYC).", "r²SCAN+rVV10 relaxation of the stack in VASP, on 3×3 k-points (42 atoms): 1,077 s on 16 vCPUs (AMD EPYC).", "r²SCAN+rVV10 energy and dipole of the stack in VASP, on 3×3 k-points (42 atoms): 577 s on 16 vCPUs (Intel Xeon).", "r²SCAN+rVV10 energy and dipole of the stack's lower sheet in VASP, on 3×3 k-points (21 atoms): 419 s on 16 vCPUs (Intel Xeon).", "r²SCAN+rVV10 energy and dipole of the stack's upper sheet in VASP, on 3×3 k-points (21 atoms): 499 s on 16 vCPUs (Intel Xeon)."]}